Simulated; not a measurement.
{"formula": "C14H12Br2O2", "space_group": "C2/c", "property": "spin–orbit splittings at the band edges", "method": {"name": "r²SCAN with spin–orbit coupling", "program": "dft", "known_error": "In our tests on 11 semiconductors with no atom heavier than tellurium, r²SCAN's split-off energies were typically 5% under the measured ones (in Carrier and Wei, arXiv:cond-mat/0403409), while its gaps are usually too narrow, and its spin splittings have had only one test against measurement (Sakano et al., arXiv:1205.3005)."}, "notes": ["The bands, and so the gap, were made self-consistent with spin–orbit coupling, with no atom moved.", "The crystal has an inversion, which with time reversal keeps every level twofold, so no band's spins are split.", "Coordinates of k are in the reciprocal axes of the conventional cell.", "The remaining notes are on the crystal's structure and ground state.", "In a crystal of molecules, the gap in r²SCAN+rVV10 was typically 35 to 45% narrower than by G₀W₀ in our tests."], "values": {"r²SCAN_gap_without_the_coupling_eV": 4.07, "r²SCAN_gap_with_the_coupling_eV": 4.07, "valence_top_at": "near k = (0.58, 0.42, −0.42)", "conduction_bottom_at": "near k = (0.92, 0.25, 0)", "valence_spin_splitting_meV": 0, "valence_spin_splitting_coefficient_α_eV_Å": 0, "conduction_spin_splitting_meV": 0, "conduction_spin_splitting_coefficient_α_eV_Å": 0}, "structure": {"cell": {"a": 27.329, "b": 5.689, "c": 8.55, "beta": 103.44}, "sites": [["C", "8f", 0.0256, 0.0029, 0.2327], ["C", "8f", 0.0743, 0.233, 0.0939], ["C", "8f", 0.0783, 0.434, 0.0037], ["C", "8f", 0.1149, 0.0786, 0.1392], ["C", "8f", 0.1233, 0.4814, 0.9615], ["C", "8f", 0.1593, 0.1327, 0.0933], ["C", "8f", 0.1646, 0.3317, 0.0058], ["H", "8f", 0.031, 0.1624, 0.673], ["H", "8f", 0.046, 0.4512, 0.4676], ["H", "8f", 0.0548, 0.0173, 0.3442], ["H", "8f", 0.1129, 0.0793, 0.7077], ["H", "8f", 0.1268, 0.3617, 0.3931], ["H", "8f", 0.1996, 0.3705, 0.9729], ["O", "8f", 0.0291, 0.198, 0.131], ["Br", "8f", 0.2141, 0.0795, 0.6539]], "relaxed_in": "r²SCAN+rVV10", "starting_structure": "a measured one from the Crystallography Open Database"}, "ground_state": {"method": "r²SCAN+rVV10", "program": "dft", "energy_above_hull_meV_per_atom": 233, "magnetic_order": "none"}, "notes_on_the_results": {"notes": ["Without the coupling, neither edge is a threefold level that lies clear of the other bands, so no split-off energy is given.", "The remaining notes are on the crystal's structure and ground state.", "Its volume ends 7% smaller than in the measured structure from which it began. The calculation leaves out thermal and zero-point expansion."]}, "run_times": {"this_property": ["r²SCAN single point, 2 runs (60 atoms): 3 s (15 k-points) and 9 s (80 k-points) on 16 vCPUs (AMD EPYC).", "r²SCAN single point with band energies, 3 runs (60 atoms, 15 k-points): from 9 s (bands at 33 k-points) to 11 s (bands at 15 k-points) on 16 vCPUs, summing to 30 s.", "r²SCAN+SOC single point with band energies (60 atoms, 15 k-points, with a search for the band edges over many further k-points): 33 s on 16 vCPUs (Intel Xeon).", "Together these used 20 vCPU-minutes."]}}